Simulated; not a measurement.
{"material": "monolayer MoTe₂ on Hf(0001)", "family": "contacts to monolayer semiconductors", "design": {"channel": "MoTe2", "contact": "Hf", "face": null}, "system": "monolayer MoTe₂ on Hf(0001)", "channel": "MoTe₂", "contact": "Hf", "contact_structure": "hcp", "contact_face": "(0001)", "method": "One unstrained sheet on a slab of the contact, relaxed in r²SCAN+rVV10 by our DFT code, with 0.1 eV of Gaussian smearing, from a structure that the learned potential PET-MAD had chosen and relaxed. The free sheet's HSE06 band edges, with spin–orbit shifts from r²SCAN in VASP, are placed by the electrostatic potential at the sheet's innermost atoms. The values are the cells' weighted mean.", "check_against_measurements": {"summary": "Against published spectra of 18 monolayers on clean conductors (such as those of Bruix et al.), hole barriers were 0.20 eV off (root mean square, and 0.64 at worst), and the change from one channel to another 0.13 eV off, while three monolayer transistors' electron barriers (Xing et al. and Liu et al.) were 0.16 to 0.63 eV under the calculated ones. The change from one contact to another is much less sure: in those spectra it was 0.23 eV off, no better than predicting no change (0.20), and in devices, mostly of thicker flakes that were calculated as one sheet, it was 0.34 eV off against 0.42, a gain that rests on one laboratory's series, with only 5 of 14 large calculated changes measured at half their size or more. One more measured contact gave no result, as its relaxation didn't settle. A later comparison, with one spectrum each of MoSSe, WSSe, PtTe₂, phosphorene, arsenene and PbI₂ (such as that of Sakano et al.), was worse: their hole barriers were 0.38 eV off (0.73 for phosphorene), and a change of channel 0.41 eV, against 0.73 for predicting none. Beyond those, only the dichalcogenides of Mo and W, PtSe₂, InSe and GaSe were compared. The other properties, the metallic compounds and most of the other contacts weren't.", "properties": {"electron barrier": {"bar": "missed, with an error of 0.23 eV in a change of contact in spectra, against 0.20 for predicting no change, though it met the bar in devices and, over all the spectra, for a change of channel", "least_change_taken_as_resolved": "0.45 eV"}, "hole barrier": {"bar": "missed, with an error of 0.23 eV in a change of contact in spectra, against 0.20 for predicting no change, though it met the bar in devices and, over all the spectra, for a change of channel", "least_change_taken_as_resolved": "0.45 eV"}}, "failed": {"a barrier's change between two contacts, against spectra": "an error in a change of 0.23 eV, against a bar of 0.40 and 0.20 for predicting no change, though it beat that against devices"}}, "limits": "This is an ideal, clean and static contact to an undoped sheet, unlike a metal that is evaporated straight onto one. The free sheet's edges are moved rigidly, which leaves out the contact's screening of the gap and the mixing of their states. Barriers read from transistors can be far lower. Only pure Fe, Co and Ni have spin, and no charge density wave is looked for, though a contact's free top layer can relax into one. The sheet can shift one thin slab's work function by up to about 0.3 eV.", "caution": "Some of these results are doubtful; see the notes after them.", "definitions": "The electron barrier is the sheet's conduction edge less the Fermi level, and the hole barrier the Fermi level less its valence edge. The spacing is between the two facing planes of atoms. The work of separation parts the two without letting either relax.", "free_sheet": {"structure": "2H", "lattice_A": [3.539, 3.539], "ionisation_energy_eV": 5.079, "electron_affinity_eV": 3.703}, "values": {"electron_barrier_eV": 0.622, "hole_barrier_eV": 0.754, "work_function_of_slab_underside_eV": 4.554, "vacuum_level_change_on_adding_sheet_eV": -0.279, "rigid_work_of_separation_J_per_m2": 1.541, "spacing_between_outer_planes_A": 2.671}, "cells": [{"contact_thickness": "4 planes", "contact_strains": [0.0014, 0.0014], "area_A2": 140.99, "weight": 0.5, "values": {"electron_barrier_eV": 0.616, "hole_barrier_eV": 0.76, "work_function_of_slab_underside_eV": 4.544, "vacuum_level_change_on_adding_sheet_eV": -0.275, "rigid_work_of_separation_J_per_m2": 1.518, "spacing_between_outer_planes_A": 2.674}, "largest_force_eV_per_A": 0.016, "structure_from_learned_potential": {"cell_A": [[-3.539, 12.259, 0.0], [-8.847, -9.194, 0.0], [0.0, 0.0, 27.874]], "symbols": ["Mo", "Te", "Te", "Mo", "Te", "Te", "Mo", "Te", "Te", "Mo", "Te", "Te", "Mo", "Te", "Te", "Mo", "Te", "Te", "Mo", "Te", "Te", "Mo", "Te", "Te", "Mo", "Te", "Te", "Mo", "Te", "Te", "Mo", "Te", "Te", "Mo", "Te", "Te", "Mo", "Te", "Te", "Hf", "Hf", "Hf", "Hf", "Hf", "Hf", "Hf", "Hf", "Hf", "Hf", "Hf", "Hf", "Hf", "Hf", "Hf", "Hf", "Hf", "Hf", "Hf", "Hf", "Hf", "Hf", "Hf", "Hf", "Hf", "Hf", "Hf", "Hf", "Hf", "Hf", "Hf", "Hf", "Hf", "Hf", "Hf", "Hf", "Hf", "Hf", "Hf", "Hf", "Hf", "Hf", "Hf", "Hf", "Hf", "Hf", "Hf", "Hf", "Hf", "Hf", "Hf", "Hf", "Hf", "Hf", "Hf", "Hf", "Hf", "Hf", "Hf", "Hf", "Hf", "Hf", "Hf", "Hf"], "positions_A": [[-18.011, -4.477, 18.917], [-17.881, -2.549, 20.787], [-17.903, -2.54, 16.966], [-19.499, -1.396, 18.933], [-19.574, 0.562, 20.795], [-19.633, 0.602, 16.944], [-21.189, 1.666, 18.944], [-21.365, 3.635, 20.749], [-21.372, 3.645, 16.996], [-16.1, -1.78, 18.939], [-16.082, 0.49, 20.546], [-16.073, 0.449, 17.256], [-18.01, 1.649, 18.893], [-17.797, 3.56, 20.779], [-17.722, 3.608, 16.978], [-19.544, 4.422, 18.93], [-19.658, 6.634, 20.621], [-19.577, 6.662, 17.318], [-14.139, 1.613, 18.925], [-14.271, 3.553, 20.781], [-14.235, 3.568, 17.003], [-16.018, 4.542, 18.965], [-16.049, 6.567, 20.844], [-16.013, 6.637, 17.22], [-17.705, 7.741, 19.048], [-17.88, 9.715, 20.874], [-17.83, 9.628, 17.129], [-10.774, 1.53, 18.915], [-10.768, 3.542, 20.736], [-10.765, 3.556, 16.984], [-12.53, 4.48, 18.941], [-12.427, 6.607, 20.701], [-12.514, 6.667, 17.255], [-14.324, 7.59, 19.062], [-14.25, 9.775, 20.703], [-14.298, 9.737, 17.365], [-16.218, 10.767, 19.025], [-16.044, 12.803, 20.777], [-16.079, 12.694, 17.061], [-2.634, 9.175, 14.432], [-4.843, 6.899, 14.405], [-1.776, 6.108, 14.491], [-7.063, 4.596, 14.51], [-3.985, 3.842, 14.423], [-0.895, 3.062, 14.483], [-9.294, 2.291, 14.491], [-6.241, 1.545, 14.448], [-3.17, 0.782, 14.456], [-0.014, 0.016, 14.48], [-8.399, -0.84, 14.468], [-5.304, -1.547, 14.651], [-2.211, -2.249, 14.576], [-7.492, -3.901, 14.469], [-4.345, -4.553, 14.491], [-6.612, -6.915, 14.468], [-10.174, -1.277, 12.02], [-3.539, 5.619, 12.02], [-9.289, -4.342, 12.02], [-5.75, 3.32, 12.02], [-2.654, 2.554, 12.02], [-8.405, -7.406, 12.02], [-7.962, 1.022, 12.02], [-4.866, 0.255, 12.02], [-1.769, -0.511, 12.02], [-11.059, 1.788, 12.02], [-7.078, -2.043, 12.02], [-3.981, -2.809, 12.02], [-4.424, 8.683, 12.02], [-6.193, -5.108, 12.02], [-6.635, 6.385, 12.02], [-8.847, 4.086, 12.02], [-2.654, 9.194, 9.417], [-4.866, 6.896, 9.417], [-1.769, 6.129, 9.417], [-7.078, 4.597, 9.417], [-3.981, 3.831, 9.417], [-0.885, 3.065, 9.417], [-9.289, 2.298, 9.417], [-6.193, 1.532, 9.417], [-3.096, 0.766, 9.417], [0.0, 0.0, 9.417], [-8.405, -0.766, 9.417], [-5.308, -1.532, 9.417], [-2.212, -2.298, 9.417], [-7.52, -3.831, 9.417], [-4.424, -4.597, 9.417], [-6.635, -6.896, 9.417], [-10.174, -1.277, 7.0], [-3.539, 5.619, 7.0], [-9.289, -4.342, 7.0], [-5.75, 3.32, 7.0], [-2.654, 2.554, 7.0], [-8.405, -7.406, 7.0], [-7.962, 1.022, 7.0], [-4.866, 0.255, 7.0], [-1.769, -0.511, 7.0], [-11.059, 1.788, 7.0], [-7.078, -2.043, 7.0], [-3.981, -2.809, 7.0], [-4.424, 8.683, 7.0], [-6.193, -5.108, 7.0], [-6.635, 6.385, 7.0], [-8.847, 4.086, 7.0]]}, "structure_after_dft": {"cell_A": [[-3.539, 12.259, 0.0], [-8.847, -9.194, 0.0], [0.0, 0.0, 27.874]], "symbols": ["Mo", "Te", "Te", "Mo", "Te", "Te", "Mo", "Te", "Te", "Mo", "Te", "Te", "Mo", "Te", "Te", "Mo", "Te", "Te", "Mo", "Te", "Te", "Mo", "Te", "Te", "Mo", "Te", "Te", "Mo", "Te", "Te", "Mo", "Te", "Te", "Mo", "Te", "Te", "Mo", "Te", "Te", "Hf", "Hf", "Hf", "Hf", "Hf", "Hf", "Hf", "Hf", "Hf", "Hf", "Hf", "Hf", "Hf", "Hf", "Hf", "Hf", "Hf", "Hf", "Hf", "Hf", "Hf", "Hf", "Hf", "Hf", "Hf", "Hf", "Hf", "Hf", "Hf", "Hf", "Hf", "Hf", "Hf", "Hf", "Hf", "Hf", "Hf", "Hf", "Hf", "Hf", "Hf", "Hf", "Hf", "Hf", "Hf", "Hf", "Hf", "Hf", "Hf", "Hf", "Hf", "Hf", "Hf", "Hf", "Hf", "Hf", "Hf", "Hf", "Hf", "Hf", "Hf", "Hf", "Hf", "Hf"], "positions_A": [[-17.782, -4.603, 18.942], [-17.828, -2.54, 20.707], [-17.84, -2.567, 17.078], [-19.589, -1.488, 18.917], [-19.527, 0.562, 20.689], [-19.599, 0.582, 17.047], [-21.326, 1.591, 18.946], [-21.295, 3.64, 20.715], [-21.308, 3.654, 17.079], [-16.035, -1.549, 18.935], [-16.032, 0.521, 20.682], [-16.009, 0.458, 17.04], [-17.77, 1.55, 18.86], [-17.756, 3.565, 20.693], [-17.698, 3.627, 17.064], [-19.508, 4.642, 18.926], [-19.584, 6.644, 20.771], [-19.498, 6.69, 17.131], [-14.232, 1.512, 18.914], [-14.203, 3.546, 20.723], [-14.179, 3.57, 17.087], [-15.957, 4.611, 18.96], [-16.008, 6.612, 20.826], [-15.987, 6.694, 17.241], [-17.775, 7.676, 19.055], [-17.825, 9.746, 20.808], [-17.76, 9.671, 17.22], [-10.711, 1.564, 18.94], [-10.697, 3.589, 20.736], [-10.7, 3.592, 17.0], [-12.448, 4.62, 18.951], [-12.438, 6.64, 20.768], [-12.537, 6.688, 17.146], [-14.25, 7.688, 19.06], [-14.195, 9.758, 20.816], [-14.276, 9.722, 17.226], [-16.007, 10.728, 19.044], [-16.002, 12.818, 20.755], [-15.999, 12.718, 17.121], [-2.695, 9.193, 14.402], [-4.846, 6.878, 14.401], [-1.799, 6.116, 14.4], [-7.05, 4.561, 14.398], [-3.978, 3.853, 14.398], [-0.869, 3.094, 14.397], [-9.316, 2.265, 14.454], [-6.214, 1.521, 14.443], [-3.099, 0.809, 14.445], [-0.017, 0.048, 14.452], [-8.443, -0.79, 14.452], [-5.316, -1.531, 14.573], [-2.216, -2.271, 14.457], [-7.502, -3.844, 14.455], [-4.391, -4.611, 14.46], [-6.586, -6.905, 14.452], [-10.174, -1.277, 12.035], [-3.539, 5.619, 12.035], [-9.289, -4.342, 12.035], [-5.75, 3.32, 12.035], [-2.654, 2.554, 12.035], [-8.405, -7.406, 12.035], [-7.962, 1.022, 12.035], [-4.866, 0.255, 12.035], [-1.769, -0.511, 12.035], [-11.059, 1.788, 12.035], [-7.078, -2.043, 12.035], [-3.981, -2.809, 12.035], [-4.424, 8.683, 12.035], [-6.193, -5.108, 12.035], [-6.635, 6.385, 12.035], [-8.847, 4.086, 12.035], [-2.654, 9.194, 9.406], [-4.866, 6.896, 9.406], [-1.769, 6.129, 9.406], [-7.078, 4.597, 9.406], [-3.981, 3.831, 9.406], [-0.885, 3.065, 9.406], [-9.289, 2.298, 9.406], [-6.193, 1.532, 9.406], [-3.096, 0.766, 9.406], [0.0, 0.0, 9.406], [-8.405, -0.766, 9.406], [-5.308, -1.532, 9.406], [-2.212, -2.298, 9.406], [-7.52, -3.831, 9.406], [-4.424, -4.597, 9.406], [-6.635, -6.896, 9.406], [-10.174, -1.277, 7.051], [-3.539, 5.619, 7.051], [-9.289, -4.342, 7.051], [-5.75, 3.32, 7.051], [-2.654, 2.554, 7.051], [-8.405, -7.406, 7.051], [-7.962, 1.022, 7.051], [-4.866, 0.255, 7.051], [-1.769, -0.511, 7.051], [-11.059, 1.788, 7.051], [-7.078, -2.043, 7.051], [-3.981, -2.809, 7.051], [-4.424, 8.683, 7.051], [-6.193, -5.108, 7.051], [-6.635, 6.385, 7.051], [-8.847, 4.086, 7.051]]}}, {"contact_thickness": "5 planes", "contact_strains": [0.0014, 0.0014], "area_A2": 140.99, "weight": 0.5, "values": {"electron_barrier_eV": 0.628, "hole_barrier_eV": 0.748, "work_function_of_slab_underside_eV": 4.563, "vacuum_level_change_on_adding_sheet_eV": -0.283, "rigid_work_of_separation_J_per_m2": 1.563, "spacing_between_outer_planes_A": 2.668}, "largest_force_eV_per_A": 0.029, "structure_from_learned_potential": {"cell_A": [[-3.539, 12.259, 0.0], [-8.847, -9.194, 0.0], [0.0, 0.0, 30.406]], "symbols": ["Mo", "Te", "Te", "Mo", "Te", "Te", "Mo", "Te", "Te", "Mo", "Te", "Te", "Mo", "Te", "Te", "Mo", "Te", "Te", "Mo", "Te", "Te", "Mo", "Te", "Te", "Mo", "Te", "Te", "Mo", "Te", "Te", "Mo", "Te", "Te", "Mo", "Te", "Te", "Mo", "Te", "Te", "Hf", "Hf", "Hf", "Hf", "Hf", "Hf", "Hf", "Hf", "Hf", "Hf", "Hf", "Hf", "Hf", "Hf", "Hf", "Hf", "Hf", "Hf", "Hf", "Hf", "Hf", "Hf", "Hf", "Hf", "Hf", "Hf", "Hf", "Hf", "Hf", "Hf", "Hf", "Hf", "Hf", "Hf", "Hf", "Hf", "Hf", "Hf", "Hf", "Hf", "Hf", "Hf", "Hf", "Hf", "Hf", "Hf", "Hf", "Hf", "Hf", "Hf", "Hf", "Hf", "Hf", "Hf", "Hf", "Hf", "Hf", "Hf", "Hf", "Hf", "Hf", "Hf", "Hf", "Hf", "Hf", "Hf", "Hf", "Hf", "Hf", "Hf", "Hf", "Hf", "Hf", "Hf", "Hf", "Hf", "Hf", "Hf", "Hf", "Hf"], "positions_A": [[-18.009, -4.484, 21.449], [-17.878, -2.556, 23.318], [-17.899, -2.547, 19.496], [-19.496, -1.403, 21.465], [-19.571, 0.555, 23.325], [-19.632, 0.595, 19.475], [-21.187, 1.66, 21.477], [-21.362, 3.629, 23.28], [-21.369, 3.64, 19.528], [-16.096, -1.787, 21.471], [-16.08, 0.483, 23.078], [-16.072, 0.442, 19.787], [-18.008, 1.643, 21.424], [-17.794, 3.553, 23.311], [-17.721, 3.602, 19.507], [-19.54, 4.415, 21.462], [-19.656, 6.627, 23.152], [-19.576, 6.656, 19.849], [-14.137, 1.603, 21.456], [-14.268, 3.545, 23.311], [-14.232, 3.558, 19.533], [-16.017, 4.533, 21.494], [-16.047, 6.559, 23.372], [-16.011, 6.63, 19.749], [-17.703, 7.734, 21.578], [-17.877, 9.706, 23.406], [-17.828, 9.622, 19.658], [-10.77, 1.526, 21.448], [-10.765, 3.537, 23.27], [-10.762, 3.549, 19.513], [-12.527, 4.47, 21.472], [-12.425, 6.6, 23.23], [-12.511, 6.658, 19.786], [-14.321, 7.584, 21.592], [-14.247, 9.767, 23.235], [-14.295, 9.73, 19.895], [-16.214, 10.756, 21.557], [-16.04, 12.794, 23.308], [-16.074, 12.685, 19.594], [-2.633, 9.175, 16.965], [-4.841, 6.9, 16.938], [-1.775, 6.107, 17.025], [-7.06, 4.597, 17.047], [-3.983, 3.842, 16.956], [-0.894, 3.063, 17.017], [-9.293, 2.289, 17.026], [-6.243, 1.546, 16.982], [-3.172, 0.784, 16.991], [-0.013, 0.019, 17.012], [-8.398, -0.843, 17.002], [-5.301, -1.548, 17.19], [-2.208, -2.244, 17.118], [-7.491, -3.903, 17.002], [-4.341, -4.552, 17.026], [-6.609, -6.914, 17.001], [-10.174, -1.277, 14.541], [-3.539, 5.619, 14.541], [-9.289, -4.342, 14.541], [-5.75, 3.32, 14.541], [-2.654, 2.554, 14.541], [-8.405, -7.406, 14.541], [-7.962, 1.022, 14.541], [-4.866, 0.255, 14.541], [-1.769, -0.511, 14.541], [-11.059, 1.788, 14.541], [-7.078, -2.043, 14.541], [-3.981, -2.809, 14.541], [-4.424, 8.683, 14.541], [-6.193, -5.108, 14.541], [-6.635, 6.385, 14.541], [-8.847, 4.086, 14.541], [-2.654, 9.194, 11.998], [-4.866, 6.896, 11.998], [-1.769, 6.129, 11.998], [-7.078, 4.597, 11.998], [-3.981, 3.831, 11.998], [-0.885, 3.065, 11.998], [-9.289, 2.298, 11.998], [-6.193, 1.532, 11.998], [-3.096, 0.766, 11.998], [0.0, 0.0, 11.998], [-8.405, -0.766, 11.998], [-5.308, -1.532, 11.998], [-2.212, -2.298, 11.998], [-7.52, -3.831, 11.998], [-4.424, -4.597, 11.998], [-6.635, -6.896, 11.998], [-10.174, -1.277, 9.425], [-3.539, 5.619, 9.425], [-9.289, -4.342, 9.425], [-5.75, 3.32, 9.425], [-2.654, 2.554, 9.425], [-8.405, -7.406, 9.425], [-7.962, 1.022, 9.425], [-4.866, 0.255, 9.425], [-1.769, -0.511, 9.425], [-11.059, 1.788, 9.425], [-7.078, -2.043, 9.425], [-3.981, -2.809, 9.425], [-4.424, 8.683, 9.425], [-6.193, -5.108, 9.425], [-6.635, 6.385, 9.425], [-8.847, 4.086, 9.425], [-2.654, 9.194, 7.0], [-4.866, 6.896, 7.0], [-1.769, 6.129, 7.0], [-7.078, 4.597, 7.0], [-3.981, 3.831, 7.0], [-0.885, 3.065, 7.0], [-9.289, 2.298, 7.0], [-6.193, 1.532, 7.0], [-3.096, 0.766, 7.0], [0.0, 0.0, 7.0], [-8.405, -0.766, 7.0], [-5.308, -1.532, 7.0], [-2.212, -2.298, 7.0], [-7.52, -3.831, 7.0], [-4.424, -4.597, 7.0], [-6.635, -6.896, 7.0]]}, "structure_after_dft": {"cell_A": [[-3.539, 12.259, 0.0], [-8.847, -9.194, 0.0], [0.0, 0.0, 30.406]], "symbols": ["Mo", "Te", "Te", "Mo", "Te", "Te", "Mo", "Te", "Te", "Mo", "Te", "Te", "Mo", "Te", "Te", "Mo", "Te", "Te", "Mo", "Te", "Te", "Mo", "Te", "Te", "Mo", "Te", "Te", "Mo", "Te", "Te", "Mo", "Te", "Te", "Mo", "Te", "Te", "Mo", "Te", "Te", "Hf", "Hf", "Hf", "Hf", "Hf", "Hf", "Hf", "Hf", "Hf", "Hf", "Hf", "Hf", "Hf", "Hf", "Hf", "Hf", "Hf", "Hf", "Hf", "Hf", "Hf", "Hf", "Hf", "Hf", "Hf", "Hf", "Hf", "Hf", "Hf", "Hf", "Hf", "Hf", "Hf", "Hf", "Hf", "Hf", "Hf", "Hf", "Hf", "Hf", "Hf", "Hf", "Hf", "Hf", "Hf", "Hf", "Hf", "Hf", "Hf", "Hf", "Hf", "Hf", "Hf", "Hf", "Hf", "Hf", "Hf", "Hf", "Hf", "Hf", "Hf", "Hf", "Hf", "Hf", "Hf", "Hf", "Hf", "Hf", "Hf", "Hf", "Hf", "Hf", "Hf", "Hf", "Hf", "Hf", "Hf", "Hf", "Hf", "Hf"], "positions_A": [[-17.794, -4.607, 21.465], [-17.836, -2.544, 23.228], [-17.852, -2.572, 19.597], [-19.6, -1.496, 21.441], [-19.537, 0.556, 23.21], [-19.608, 0.574, 19.571], [-21.338, 1.586, 21.468], [-21.307, 3.631, 23.241], [-21.321, 3.646, 19.599], [-16.048, -1.55, 21.452], [-16.042, 0.514, 23.207], [-16.018, 0.456, 19.558], [-17.776, 1.544, 21.384], [-17.766, 3.56, 23.217], [-17.714, 3.623, 19.588], [-19.522, 4.632, 21.451], [-19.592, 6.639, 23.289], [-19.515, 6.68, 19.651], [-14.246, 1.504, 21.436], [-14.216, 3.541, 23.243], [-14.19, 3.566, 19.613], [-15.97, 4.61, 21.482], [-16.018, 6.61, 23.344], [-15.996, 6.686, 19.753], [-17.784, 7.666, 21.569], [-17.836, 9.739, 23.319], [-17.776, 9.665, 19.733], [-10.721, 1.554, 21.465], [-10.707, 3.582, 23.261], [-10.712, 3.584, 19.526], [-12.456, 4.617, 21.476], [-12.45, 6.636, 23.292], [-12.544, 6.681, 19.663], [-14.258, 7.679, 21.576], [-14.209, 9.751, 23.33], [-14.285, 9.717, 19.743], [-16.02, 10.725, 21.557], [-16.015, 12.809, 23.275], [-16.009, 12.717, 19.637], [-2.696, 9.191, 16.931], [-4.844, 6.878, 16.924], [-1.799, 6.113, 16.922], [-7.044, 4.56, 16.928], [-3.977, 3.853, 16.917], [-0.869, 3.096, 16.922], [-9.313, 2.264, 16.985], [-6.209, 1.518, 16.966], [-3.096, 0.809, 16.972], [-0.016, 0.046, 16.984], [-8.442, -0.791, 16.979], [-5.316, -1.532, 17.083], [-2.221, -2.273, 16.981], [-7.502, -3.841, 16.98], [-4.392, -4.611, 16.986], [-6.585, -6.904, 16.981], [-10.174, -1.277, 14.536], [-3.539, 5.619, 14.536], [-9.289, -4.342, 14.536], [-5.75, 3.32, 14.536], [-2.654, 2.554, 14.536], [-8.405, -7.406, 14.536], [-7.962, 1.022, 14.536], [-4.866, 0.255, 14.536], [-1.769, -0.511, 14.536], [-11.059, 1.788, 14.536], [-7.078, -2.043, 14.536], [-3.981, -2.809, 14.536], [-4.424, 8.683, 14.536], [-6.193, -5.108, 14.536], [-6.635, 6.385, 14.536], [-8.847, 4.086, 14.536], [-2.654, 9.194, 12.013], [-4.866, 6.896, 12.013], [-1.769, 6.129, 12.013], [-7.078, 4.597, 12.013], [-3.981, 3.831, 12.013], [-0.885, 3.065, 12.013], [-9.289, 2.298, 12.013], [-6.193, 1.532, 12.013], [-3.096, 0.766, 12.013], [0.0, 0.0, 12.013], [-8.405, -0.766, 12.013], [-5.308, -1.532, 12.013], [-2.212, -2.298, 12.013], [-7.52, -3.831, 12.013], [-4.424, -4.597, 12.013], [-6.635, -6.896, 12.013], [-10.174, -1.277, 9.434], [-3.539, 5.619, 9.434], [-9.289, -4.342, 9.434], [-5.75, 3.32, 9.434], [-2.654, 2.554, 9.434], [-8.405, -7.406, 9.434], [-7.962, 1.022, 9.434], [-4.866, 0.255, 9.434], [-1.769, -0.511, 9.434], [-11.059, 1.788, 9.434], [-7.078, -2.043, 9.434], [-3.981, -2.809, 9.434], [-4.424, 8.683, 9.434], [-6.193, -5.108, 9.434], [-6.635, 6.385, 9.434], [-8.847, 4.086, 9.434], [-2.654, 9.194, 7.076], [-4.866, 6.896, 7.076], [-1.769, 6.129, 7.076], [-7.078, 4.597, 7.076], [-3.981, 3.831, 7.076], [-0.885, 3.065, 7.076], [-9.289, 2.298, 7.076], [-6.193, 1.532, 7.076], [-3.096, 0.766, 7.076], [0.0, 0.0, 7.076], [-8.405, -0.766, 7.076], [-5.308, -1.532, 7.076], [-2.212, -2.298, 7.076], [-7.52, -3.831, 7.076], [-4.424, -4.597, 7.076], [-6.635, -6.896, 7.076]]}}], "notes_on_the_results": {"notes": ["the sheet is chemically bound, by over 1 J/m², so mixed states may lie in its gap, and the barriers only say where the free sheet's edges would lie"]}, "run_times": ["starting structure from the learned potential PET-MAD, 2 runs (103 to 119 atoms): 91 to 95 s each on 16 vCPUs (AMD EPYC).", "r²SCAN+rVV10 relaxation in our DFT code, 2 runs (103 to 119 atoms): 1,400 to 3,212 s each on 60 vCPUs (AMD EPYC, Intel Xeon).", "r²SCAN+rVV10 single point in our DFT code, 2 runs (103 to 119 atoms): 379 to 412 s each on 60 vCPUs (AMD EPYC).", "r²SCAN+rVV10 single points on the whole and its two parts in our DFT code, 2 runs (103 to 119 atoms): 490 to 569 s each on 60 vCPUs (AMD EPYC, Intel Xeon)."]}